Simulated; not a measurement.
{"formula": "MnV2O6", "space_group": "C2/m", "property": "surface energy and band edges", "of": {"face": "(0 1 0)", "termination": "MnV2O6, with MnV2O6 at 1.75 Å beneath it as cut"}, "method": {"name": "r²SCAN+U (U = 1.7 eV on Mn and 1 eV on V) on a slab, with HSE06 for the band edges that are marked so", "program": "dft", "known_error": "Magnets with a gap are untested, and on ten faces of other crystals ionisation energies were on average 0.8 eV too low in r²SCAN and 0.4 eV off in HSE06, and up to 1.7 and 1.1 too low. No slab in those tests had a U."}, "notes": ["The slab was started in the crystal's magnetic order, and no other was tried at the face.", "The band edges are the crystal's own, and leave out the face's states in the gap.", "The moments are sizes, for each element's outermost atoms, however deep those lie. Each is within a sphere whose radius is about 0.4 of its atom's shortest bond, so a change in that bond at the face changes the value by that alone.", "The cut breaks 6.9 Mn–O (2.22 Å) and 6.9 V–O (1.85 Å) bonds per nm², for the two new faces together.", "With a U, the d or f electrons at a face may have several states, and no other was sought.", "The slab is bare and stoichiometric. A learned potential (PET-OMat) chose its cut and starting positions, from which r²SCAN+U relaxed it, with its middle held. A reconstruction may have been missed.", "The remaining notes are on the crystal's structure and ground state.", "In our tests on oxides of divalent Mn or Ni, the gap in r²SCAN with a U was mostly too narrow, by up to 1.8 eV.", "r²SCAN+U can choose the wrong magnetic order, or give one to a crystal that really has none."], "caution": "Some of these results are doubtful; see the notes after them.", "structure": {"cell": {"a": 9.326, "b": 3.505, "c": 6.743, "beta": 112.81}, "sites": [["Mn", "2a", 0, 0, 0], ["V", "4i", 0.1894, 0, 0.6487], ["O", "4i", 0.0332, 0, 0.7129], ["O", "4i", 0.3061, 0, 0.4348], ["O", "4i", 0.344, 0, 0.8838]], "relaxed_in": "r²SCAN+U (U = 1.7 eV on Mn and 1 eV on V)", "starting_structure": "a measured one from the Crystallography Open Database", "slab": {"atoms": 81, "thickness_A": 15.8, "surface_cell": {"a": 6.74, "b": 9.15, "gamma": 110.0}}}, "values": {"surface_energy_J_per_m2": 0.92, "ionisation_energy_eV": 5.99, "electron_affinity_eV": 4.7, "ionisation_energy_hse06_eV": 6.56, "electron_affinity_hse06_eV": 4.36, "gap_at_face_eV": 1.18, "filled_surface_states_above_valence_top_eV": 0.11, "tensile_surface_stress_averaged_over_directions_N_per_m": 1.5, "outer_atoms_move_out_from_slab_middle_A": {"Mn": -0.17, "V": -0.15, "O": {"least": -0.2, "greatest": 0.32}}, "moment_within_spheres_of_topmost_atoms_μB": {"Mn": 4.14}, "their_moment_within_spheres_in_the_crystal_μB": {"Mn": 4.1}}, "ground_state": {"method": "r²SCAN+U", "program": "dft", "energy_above_hull_meV_per_atom": 0, "magnetic_order": "ferromagnetic", "kind_of_order_is_decided_in_this_method": false}, "notes_on_the_results": {"notes": ["The surface stress isn't converged with thickness: a thinner slab gives 1.2 N/m.", "The remaining notes are on the crystal's structure and ground state.", "The magnetic order is undecided, since the lowest states are too close to rank with confidence.", "The gap depends on the order: in r²SCAN+U and on the same k-points, another state, with opposed spins and no net moment, has a gap that is 0.28 eV wider."]}, "run_times": {"this_property": ["The learned potential PET-OMat, first guess at the structure, which DFT may not use (9 atoms): 12 s on 4 vCPUs (AMD EPYC).", "The learned potential PET-OMat, screening and relaxations of candidate slabs, 3 runs (at most 96 atoms): from 58 s (1 face) to 8.2 min (13 faces) on 16 vCPUs (AMD EPYC), summing to 10 min.", "r²SCAN+U relaxation in a fixed cell, 6 runs (spin-polarised, cell with vacuum): from 13 s (18 atoms, 25 k-points, 5 steps) to 1.7 min (81 atoms, 6 k-points, 10 steps) on 16 vCPUs (AMD EPYC), summing to 4.5 min.", "r²SCAN+U single point, 8 runs (spin-polarised, cell with vacuum): from 9 s (18 atoms, 36 k-points) to 55 s (81 atoms, 9 k-points) on 16 vCPUs (AMD EPYC), summing to 3.2 min.", "r²SCAN+U single point, 4 runs (spin-polarised): from 16 s (18 atoms, 16 k-points, cell with vacuum) to 25 s (9 atoms, 126 k-points) on 4 vCPUs (AMD EPYC), summing to 82 s.", "r²SCAN+U single point with band energies, 3 runs (spin-polarised, cell with vacuum): from 33 s (27 atoms, 36 k-points, bands at 47 k-points) to 2.0 min (81 atoms, 9 k-points, bands at 17 k-points) on 16 vCPUs (AMD EPYC), summing to 3.8 min.", "r²SCAN+U single point with band energies (9 atoms, 81 k-points, bands at 1 k-point, spin-polarised): 8 s on 4 vCPUs (AMD EPYC).", "HSE06 single point with band energies (9 atoms, 81 k-points, bands at 6 k-points, spin-polarised): 26 s on 16 vCPUs (AMD EPYC).", "HSE06 single point, 2 runs (spin-polarised, cell with vacuum): 1.9 min (36 atoms, 8 k-points) and 1.9 min (54 atoms, 4 k-points) on 16 vCPUs (AMD EPYC).", "HSE06 single point (18 atoms, 16 k-points, spin-polarised, cell with vacuum): 5.5 min on 16 vCPUs (AMD EPYC).", "Together these used 8.5 vCPU-hours.", "These runs were for 3 cuts of its faces together."]}}